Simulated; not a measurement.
{"formula": "C3H9AlO9", "space_group": "R-3", "property": "lattice thermal conductivity", "of": {"temperature_K": 600}, "method": {"name": "the phonons' Boltzmann equation with three-phonon, four-phonon and isotope scattering, and wave-like tunnelling between branches, on forces from r²SCAN+rVV10", "program": "The DFT code, phono3py 4.13 and FourPhonon 1.3, with our own scripts for the force constants", "known_error": "In our tests near 300 K, some in PBEsol, crystals that were too anharmonic for this method or had imaginary modes came out at 0.3 to 4 times the measured value."}, "notes": ["An element's sites are numbered in the order in which the structure lists them.", "Wavevectors q are in the reciprocal axes of the conventional cell.", "The remaining notes are on the crystal's structure and ground state.", "In a crystal of molecules, the gap in r²SCAN+rVV10 was typically 35 to 45% narrower than by G₀W₀ in our tests."], "caution": "Some of these results are doubtful; see the notes after them.", "structure": {"cell": {"a": 9.498, "c": 16.7}, "sites": [["Al", "6c", 0, 0, 0.228], ["H", "18f", 0.013, 0.2636, 0.276], ["H", "18f", 0.0255, 0.2657, 0.1144], ["H", "18f", 0.0888, 0.8801, 0.6609], ["C", "18f", 0.0648, 0.5409, 0.7837], ["O", "18f", 0.0071, 0.8441, 0.7051], ["O", "18f", 0.0151, 0.8446, 0.1637], ["O", "18f", 0.0348, 0.444, 0.2593]], "relaxed_in": "r²SCAN+rVV10", "starting_structure": "a measured one from the Crystallography Open Database"}, "values": {"conductivity_W_per_m_K": null}, "ground_state": {"method": "r²SCAN+rVV10", "program": "dft", "energy_above_hull_meV_per_atom": 66, "magnetic_order": "none"}, "notes_on_the_results": {"notes": ["The conductivity isn't settled, since the calculation gives its phonons a mean width of 54.8% of their frequencies, counting none as over 100%, which is too wide for the method, whose limit is 8%. That width may be the method's error, since the crystal has stiff bonds, with phonons up to 3221 cm⁻¹, and where such bonds swing, as in a molecular ion, this method can overstate four-phonon scattering. Without four-phonon scattering, whose calculated rates are unsure once they are so high, the mean width would be 7.3%. The fitted force constants give no imaginary phonon.", "Much of the heat would pass by tunnelling between modes, which this method overestimates in a crystal of weakly bound layers, chains or molecules. The solution itself came to 2.06 W/(m K), as a mean over directions. That and the figures below may be far off, and count as no values. In our tests, crystals that were too anharmonic mostly came out at 0.4 to 0.9 times their measured conductivities, but CuI at 4 times. The force constants were fitted to the forces in 48 randomly displaced supercells, with Born charges found by perturbation theory with r²SCAN.", "By direction, the solution came to 2.18 W/(m K) in the plane of a and b, and 1.81 along c. The lowest isn't settled, since much of it is tunnelling between modes, which this method overestimates across weakly bound layers or chains. The middle principal value, 2.18, may be too high, since 96% of it is tunnelling between modes, which this method overestimates across weakly bound chains or molecules.", "The heat capacity is 2.77 MJ/(m³ K). In displacements as large as classical thermal motion's, the cubic forces are 23% of the harmonic ones. The strongest bonds set that figure, which says little of a loosely held atom. Over all the modes, most of which carry little heat, the phonons' widths are on average 54.8% of their frequencies, and would be 7.3% without four-phonon scattering. Four-phonon collisions make 66% of the scattering of those that carry the heat.", "Half of the heat is carried by phonons below 35 cm⁻¹, and nine tenths below 383, in a spectrum that reaches 3221 and whose widest gap runs from 1717 to 2994. Half is carried by free paths of over 1.8 nm, in modes that hold 0.28% of the heat capacity. Half is carried by phonons that are faster than 2.6 km/s, and half by those that live longer than 0.54 ps. These medians follow whichever modes still carry the heat, so more scattering can raise them.", "By frequency, in steps of 100 cm⁻¹ from zero, the shares of the heat are 74, 3, 5, 11, 2 and 4%, with 2% above 600. By branch, counted from the lowest at each wavevector, the first 6 carry 43, 18, 9, 2, 0 and 1%, and the other 126 together 28%.", "These are the 8 modes with the largest shares of the heat on this mesh of 225 wavevectors, each with its number of equivalent wavevectors, its frequency, speed and lifetime, and their joint share: branch 1 at q = (1/5, 0, 0), ×6, 18 cm⁻¹, 2.9 km/s, 2.6 ps, 9.5%; branch 1 at q = (1/5, 0, 1/3), ×6, 17 cm⁻¹, 2.2 km/s, 4.1 ps, 7.4%; branch 1 at q = (0, 1/5, 1/3), ×6, 21 cm⁻¹, 3.0 km/s, 2.3 ps, 7.2%; branch 3 at q = (1/5, 0, 0), ×6, 36 cm⁻¹, 4.5 km/s, 0.49 ps, 4.3%; branch 1 at q = (0, 0, 1/3), ×2, 20 cm⁻¹, 3.0 km/s, 3.8 ps, 4.3%; branch 2 at q = (0, 0, 1/3), ×2, 20 cm⁻¹, 3.0 km/s, 3.8 ps, 4.3%; branch 2 at q = (1/5, 0, 0), ×6, 24 cm⁻¹, 3.6 km/s, 0.65 ps, 3.7%; branch 2 at q = (0, 1/5, 1/3), ×6, 33 cm⁻¹, 3.0 km/s, 0.92 ps, 2.9%. The modes nearest Γ also stand for the longer waves that the mesh misses, so their shares, and those of the lowest frequencies, depend on the mesh. The four-phonon rates are sampled at random, so the lifetime and share of a mode that is scattered mostly that way can be far off.", "It would be 25% higher without four-phonon scattering, the same with one isotope of each element, and the same by relaxation times. Tunnelling between modes gives 95% of it, or 1.9 W/(m K), which is left out of the shares of the heat above. In grains of 100 nm, whose walls scatter every phonon, it is 2.05 W/(m K), or 100% as much. That includes 1.9 W/(m K) of tunnelling, which was calculated again with the walls' scattering added to the modes' widths. Of the heat in those grains, tunnelling aside, half is carried below 36 cm⁻¹ and nine tenths below 385, and the lowest three branches carry 68%. Tunnelling isn't calculated again for the mean values without four-phonon scattering and with one isotope of each element, but is held at 1.9 W/(m K).", "By the fitted force constants, the lowest optical mode at Γ is 47 cm⁻¹, moving the atoms mostly along c, with 68% of its kinetic energy on O (28% on O2 and 26% on O1), 17% on Al and 12% on C; and the lowest mode of the waves that double the cell, at q = (1/2, 0, 1/2), is 30 cm⁻¹, with 67% of its kinetic energy on O (24% on O2 and 22% on O3), 17% on C and 13% on Al. Under 40 cm⁻¹ the fit can be off by tens of cm⁻¹, and can hide a weak instability. A mode can be low because its atoms are heavy, so these shares needn't show which atom is held most loosely.", "At 600 K its phonons are strongly damped. Heat then also shifts their frequencies, which is left out, and can change the value by a third or more. The widths and the four-phonon share may be too high, and the conductivity too low, since the crystal has stiff bonds, with phonons up to 3221 cm⁻¹, and where such bonds swing, as in a molecular ion, this method can overstate four-phonon scattering. Hydrogen's zero-point motion is large, and its effect on the force constants is left out. In our test, r²SCAN gave LiH 1.5 times its measured conductivity, and NaH 3 times a pressed pellet's.", "In its harmonic spectrum, by frozen waves, a mode at Γ or on the zone's boundary is too soft, beside the calculation's noise, to be sure of its frequency or that it's real."]}, "run_times": {"this_property": ["Drawing of randomly displaced supercells: 5 s on 4 vCPUs (Intel Xeon).", "r²SCAN+rVV10 single point, 52 runs: from 7 s (132 atoms, 2 k-points) to 39 s (220 atoms, 4 k-points) on 16 vCPUs, summing to 12 min.", "r²SCAN DFPT permittivity and Born charges with their ground state (44 atoms, 3×3×3 k-mesh, further k-points of its own for the field's response): 11 s on 16 vCPUs (Intel Xeon).", "phono3py and FourPhonon, phonon Boltzmann transport with three-phonon scattering and randomly sampled four-phonon processes, after a fit of force constants to given forces (44 atoms, 225 three-phonon q-points): 16 min on 16 vCPUs (Intel Xeon).", "Together these used 7.6 vCPU-hours."]}}